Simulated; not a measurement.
{"formula": "Ga2GeSe6", "space_group": "C2/c", "property": "Bader charges", "method": {"name": "r²SCAN+rVV10, with Bader's analysis of the density", "program": "our DFT code", "known_error": "In our tests on over 100 crystals, our DFT code's and VASP's mean charges of an element differed by 0.01 e in the median, and by about 0.3 e at most, in perchlorates, where our DFT code's match a calculation with all the electrons."}, "notes": ["Sites are numbered by element in the order of the structure's list, and are given only where an element's atoms differ by 0.05 e or more.", "A Bader charge is not an oxidation state: in a salt it's usually smaller, and in an alloy it also counts how the atoms share the space.", "Our own script averages the atoms' charges, and gives any maximum of the density on a bond between two like atoms of a non-metal or metalloid to those atoms.", "The remaining notes are on the crystal's structure and ground state.", "The gap in r²SCAN+rVV10 is typically 20 to 30% too narrow, by our tests."], "caution": "The crystal's structure or ground state is in some doubt; see the notes after the results.", "structure": {"cell": {"a": 11.463, "b": 16.368, "c": 5.704, "beta": 108.71}, "sites": [["Ga", "8f", 0.2159, 0.1537, 0.4686], ["Ge", "4e", 0, 0.3415, 0.25], ["Se", "8f", 0.0753, 0.0806, 0.1472], ["Se", "8f", 0.117, 0.2673, 0.6209], ["Se", "8f", 0.1577, 0.4162, 0.1695]], "relaxed_in": "r²SCAN+rVV10", "starting_structure": "a calculated one from the Alexandria database"}, "values": {"mean_charges_e": {"Ga": 1.05, "Ge": 1.01, "Se": -0.52}, "charges_of_unlike_sites_e": {"Se1": -0.33, "Se2": -0.63, "Se3": -0.6}, "mean_basin_volumes_Å3": {"Ga": 14.7, "Ge": 16.4, "Se": 34.6}}, "ground_state": {"method": "r²SCAN+rVV10", "program": "our DFT code", "energy_above_hull_meV_per_atom": 84, "magnetic_order": "none"}, "notes_on_the_results": {"notes": ["The remaining notes are on the crystal's structure and ground state.", "The crystal's relaxation moved far from the starting structure."]}, "run_times": {"this_property": ["Our DFT code, r²SCAN+rVV10 single point with Bader charges (18 atoms, 72 k-points): 24 s on 16 vCPUs (AMD EPYC)."]}}